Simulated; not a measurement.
{"material": "Bi₂Se₃ on antimonene", "family": "stacked monolayers of unlike semiconductors", "design": {"first": "antimonene", "second": "Bi2Se3"}, "what": "The band offsets of one monolayer on another. The barrier for an electron is the second sheet's conduction edge less the first's, and for a hole the first's valence edge less the second's. Where a sheet's two faces are of different elements, the one named last faces the other sheet. A polar sheet's free structure may be given either way up. No sheet's stability was tested. Structures are Cartesian, in Å.", "method": "The programs are VASP 6.6.1 (our patched build r9) and our DFT code, both without spin polarisation. Each free sheet is relaxed in r²SCAN+rVV10 in VASP, within its structure type, after a rough relaxation in PBEsol. Its band edges against the vacuum are from HSE06 in VASP, plus a shift by spin–orbit coupling. Its r²SCAN edges, which are given for comparison, are also VASP's, without the coupling. For antimonene, the spin–orbit shift is from r²SCAN in VASP. For Bi₂Se₃, the spin–orbit shift is the difference between HSE06's bands with and without the coupling, in our DFT code. That sheet's bands are then interpolated onto a finer k-mesh, with the help of r²SCAN's bands with the coupling, also from our DFT code. A slightly strained common cell gives the spacing, the binding and the dipole that joining makes, which is added to the offsets. The stack is relaxed in r²SCAN+rVV10 in VASP, with no dipole correction. Its binding and dipole are from single points in r²SCAN+rVV10 in our DFT code, with a dipole correction and without spin–orbit coupling. The common cell stands for a twisted or incommensurate stack, on which the spacing and binding depend. The sheets' mixing of states and screening of each other are left out, as are excitons, and an alloy is one ordered cell. The check against measurements used only VASP, with spin–orbit shifts from r²SCAN, so the steps in our DFT code are untested against measurement.", "check_against_measurements": {"summary": "No barrier for electrons was scored against a measurement in this family. Five between dichalcogenides of Mo, W or Pt were missed by 0.07 eV on average (Baranowski 2017, Li 2021, Catanzaro 2023, Zhao 2024, Zhang 2025). The one that was found for another sheet, from MoS₂ into BN, is converted from two measurements for holes that disagree (Xing 2020, Huberich 2026), and the calculation is 1.3 eV under their mean. The barrier for holes failed its check, mostly through doubtful measurements that it missed by up to 2.8 eV, as from WSe₂ into SnS₂ (Zribi 2019). It was 0.4 to 0.5 eV too small into BN from three dichalcogenides (Ulstrup 2019, Sushko 2020, Magorrian 2022), and 0.4 too large from MoSe₂ into PbI₂ (Xiao 2020). From WS₂ into GaS it is 0.97 eV, against 0.58 for stoichiometric GaS and 0.92 for a sulphur-poor film (Lu 2021). The least change below is a guess from those misses. No binding energy was checked.", "properties": {"barrier for electrons": {"bar": "unchecked", "least_change_taken_as_resolved": "0.6 eV"}}, "failed": {"barrier for holes": "an error in a change of 1.12 eV, against a bar of 0.35 and 1.07 for predicting no change, mostly through three doubtful measurements among nine"}}, "caution": "Some of these results are doubtful; see the notes after them.", "first": {"name": "antimonene", "formula": "Sb", "structure_type": "a buckled honeycomb", "edges_against_the_facing_vacuum_eV": {"r2SCAN": {"valence": -5.048, "conduction": -3.543}, "HSE06": {"valence": -5.178, "conduction": -3.441}, "HSE06_with_spin_orbit_shift": {"valence": -4.907, "conduction": -3.442}}, "edges_in_this_cell's_zone": ["Γ", "0.59 Å⁻¹ from Γ"], "gap_eV": 1.466, "least_direct_gap_eV": 1.919, "vacuum_rise_from_far_to_facing_side_eV": -0.0, "before_relaxing": {"symbols": ["Sb", "Sb"], "cell": [[4.292, 0.0, 0.0], [-2.146, 3.716981, 0.0], [0.0, 0.0, 15.506512]], "positions": [[0.0, 0.0, 7.0], [0.0, 2.477987, 8.506512]]}, "relaxed": {"symbols": ["Sb", "Sb"], "cell": [[4.071427, 0.0, 0.0], [-2.035714, 3.525959, 0.0], [0.0, 0.0, 15.631252]], "positions": [[0.0, 0.0, 7.0], [0.0, 2.35064, 8.631252]]}}, "second": {"name": "Bi2Se3", "formula": "Bi2Se3", "structure_type": "five planes, like Bi₂Te₃", "edges_against_the_facing_vacuum_eV": {"r2SCAN": {"valence": -6.202, "conduction": -4.97}, "HSE06": {"valence": -6.421, "conduction": -4.964}, "HSE06_with_spin_orbit_shift": {"valence": -6.317, "conduction": -5.525}}, "edges_in_this_cell's_zone": ["0.41 Å⁻¹ from Γ", "Γ"], "gap_eV": 0.792, "least_direct_gap_eV": 1.094, "vacuum_rise_from_far_to_facing_side_eV": -0.0, "before_relaxing": {"symbols": ["Se", "Bi", "Se", "Bi", "Se"], "cell": [[4.23, 0.0, 0.0], [-2.115, 3.663287, 0.0], [0.0, 0.0, 19.64]], "positions": [[0.0, 0.0, 7.0], [0.0, 2.442192, 8.41], [2.115, 1.221096, 9.82], [0.0, 0.0, 11.23], [0.0, 2.442192, 12.64]]}, "relaxed": {"symbols": ["Se", "Bi", "Se", "Bi", "Se"], "cell": [[4.131116, 0.0, 0.0], [-2.065558, 3.577652, 0.0], [0.0, 0.0, 21.00581]], "positions": [[0.0, 0.0, 7.0], [0.0, 2.385101, 8.558279], [2.065558, 1.192551, 10.502905], [-0.0, 0.0, 12.447531], [0.0, 2.385101, 14.00581]]}}, "alignment": "type III, with the conduction edge of Bi₂Se₃ 0.46 eV below the valence edge of antimonene", "barriers_from_first_into_second_eV": {"electron": -1.923, "hole": 1.249}, "stack": {"principal_strains": [[0.0074, 0.0074], [-0.0072, -0.0072]], "spacing_A": 3.483, "rigid_binding_meV_per_A2": 12.93, "rise_of_second_sheet_by_the_dipole_eV": 0.16, "before_relaxing": {"symbols": ["Sb", "Sb", "Sb", "Sb", "Sb", "Sb", "Sb", "Sb", "Sb", "Sb", "Sb", "Sb", "Sb", "Sb", "Se", "Bi", "Se", "Bi", "Se", "Se", "Bi", "Se", "Bi", "Se", "Se", "Bi", "Se", "Bi", "Se", "Se", "Bi", "Se", "Bi", "Se", "Se", "Bi", "Se", "Bi", "Se", "Se", "Bi", "Se", "Bi", "Se", "Se", "Bi", "Se", "Bi", "Se"], "cell": [[10.851232, 0.0, 0.0], [5.425616, 9.397443, 0.0], [0.0, 0.0, 26.498062]], "positions": [[12.401408, 8.054951, 7.0], [10.851231, 6.264961, 8.631252], [11.62632, 4.027475, 7.0], [10.076143, 2.237486, 8.631252], [8.525968, 6.712459, 7.0], [6.975791, 4.92247, 8.631252], [7.75088, 2.684984, 7.0], [6.200703, 0.894994, 8.631252], [4.650528, 5.369967, 7.0], [3.100351, 3.579978, 8.631252], [3.87544, 1.342492, 7.0], [7.750879, 8.949945, 8.631252], [0.0, 0.0, 7.0], [14.726671, 7.607453, 8.631252], [13.486496, 6.882459, 19.498062], [11.161232, 6.434962, 17.939783], [11.93632, 8.672448, 15.995157], [13.486496, 6.882459, 14.050531], [11.161232, 6.434962, 12.492252], [10.386144, 4.197475, 19.498062], [8.06088, 3.749978, 17.939783], [8.835968, 5.987464, 15.995157], [10.386144, 4.197475, 14.050531], [8.06088, 3.749978, 12.492252], [7.285792, 1.512492, 19.498062], [4.960528, 1.064995, 17.939783], [5.735616, 3.302481, 15.995157], [7.285792, 1.512492, 14.050531], [4.960528, 1.064995, 12.492252], [9.611056, 8.224951, 19.498062], [7.285792, 7.777454, 17.939783], [2.635264, 0.617497, 15.995157], [9.611056, 8.224951, 14.050531], [7.285792, 7.777454, 12.492252], [6.510704, 5.539967, 19.498062], [4.18544, 5.09247, 17.939783], [4.960528, 7.329956, 15.995157], [6.510704, 5.539967, 14.050531], [4.18544, 5.09247, 12.492252], [3.410352, 2.854984, 19.498062], [11.93632, 2.407486, 17.939783], [12.711408, 4.644973, 15.995157], [3.410352, 2.854984, 14.050531], [11.93632, 2.407486, 12.492252], [0.31, 0.17, 19.498062], [14.261584, 9.119945, 17.939783], [9.611056, 1.959989, 15.995157], [0.31, 0.17, 14.050531], [14.261584, 9.119945, 12.492252]]}, "relaxed": {"symbols": ["Sb", "Sb", "Sb", "Sb", "Sb", "Sb", "Sb", "Sb", "Sb", "Sb", "Sb", "Sb", "Sb", "Sb", "Se", "Bi", "Se", "Bi", "Se", "Se", "Bi", "Se", "Bi", "Se", "Se", "Bi", "Se", "Bi", "Se", "Se", "Bi", "Se", "Bi", "Se", "Se", "Bi", "Se", "Bi", "Se", "Se", "Bi", "Se", "Bi", "Se", "Se", "Bi", "Se", "Bi", "Se"], "cell": [[10.851232, 0.0, 0.0], [5.425616, 9.397443, 0.0], [0.0, 0.0, 26.179946]], "positions": [[12.41805, 8.056364, 7.003344], [10.840259, 6.259232, 8.591705], [11.629851, 4.000791, 7.00945], [10.065085, 2.239271, 8.653631], [8.500547, 6.720141, 7.0], [6.962939, 4.930813, 8.64171], [7.755291, 2.697938, 7.014056], [6.216515, 0.894239, 8.629335], [4.644458, 5.360938, 7.008024], [3.102473, 3.576606, 8.64725], [3.887666, 1.351819, 7.009269], [7.762955, 8.967258, 8.632575], [-0.006254, 0.002209, 7.029173], [14.731339, 7.58796, 8.643913], [13.488789, 6.886246, 19.17915], [11.158889, 6.433481, 17.607655], [11.933052, 8.673158, 15.653001], [13.494256, 6.883942, 13.708505], [11.17401, 6.444542, 12.149725], [10.386983, 4.195112, 19.179302], [8.054088, 3.751568, 17.609054], [8.839686, 5.984206, 15.65576], [10.387225, 4.188802, 13.708379], [8.069825, 3.745322, 12.111157], [7.284614, 1.510312, 19.179706], [4.961981, 1.066899, 17.6073], [5.734017, 3.300142, 15.66608], [7.291965, 1.515429, 13.696862], [4.94191, 1.068076, 12.121076], [9.608249, 8.224329, 19.178968], [7.2859, 7.776786, 17.610391], [2.630467, 0.617189, 15.650037], [9.607388, 8.229356, 13.718727], [7.279827, 7.75526, 12.11922], [6.512482, 5.537984, 19.179829], [4.185072, 5.088689, 17.60533], [4.965931, 7.333052, 15.653522], [6.508284, 5.539912, 13.694317], [4.192487, 5.097766, 12.106099], [3.406485, 2.856304, 19.179946], [11.936446, 2.409294, 17.614068], [12.710916, 4.651963, 15.657226], [3.409876, 2.854695, 13.69276], [11.948579, 2.408295, 12.105606], [0.309668, 0.171044, 19.179797], [14.259875, 9.115236, 17.614255], [9.610676, 1.957303, 15.642615], [0.30871, 0.172367, 13.69557], [14.25333, 9.134018, 12.110073]]}}, "notes_on_the_results": {"warnings": ["Whatever its alignment is said to be, the junction has next to no gap, by HSE06's or r²SCAN's edges or at the k-points of the strained stack. Electrons can then cross between the sheets, which the stack's coarse k-mesh counts badly, so the dipole, the barriers and the type of alignment are unreliable."]}, "run_times": ["HSE06 bands of a free sheet in our DFT code, on 12×12 k-points (5 atoms): 28 s on 16 vCPUs (Intel Xeon).", "HSE06 bands of a free sheet with spin–orbit coupling in our DFT code, on 12×12 k-points (5 atoms): 960 s on 16 vCPUs (Intel Xeon).", "r²SCAN bands of a free sheet with spin–orbit coupling in our DFT code, on 24×24 k-points (5 atoms): 79 s on 16 vCPUs (Intel Xeon).", "single point in r²SCAN+rVV10, in our DFT code, 3 runs (14 to 49 atoms): 33 to 121 s each on 8 vCPUs (Intel Xeon)."]}